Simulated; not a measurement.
{"formula": "Ta2Pt3Se8", "space_group": "Pbam", "property": "point defect", "of": {"defect": "W on Ta's site"}, "method": {"name": "DD-RSH-CAM supercell at one k-point, with the atoms held where r²SCAN left them after a search in PBEsol, and corrected for its size", "program": "VASP 6.6.1, with our DFT code for the band gap and the permittivities, our DFT code for the step to the valence-band top, and pydefect 0.10.1 for the correction", "known_error": "Seventeen donors' levels were 0.19 eV from measured ones on average, but the six deeper than 0.1 eV were 0.4 off and the worst 1.7. Any check of this hybrid's levels against measurement, here or in the notes, used r²SCAN's step from the supercell's highest filled level to the valence-band top. None was repeated with the hybrid's own step, which is used here. That step is calculated in our DFT code, and is taken to be the same in VASP."}, "notes": ["Charges from +1 to −1 were calculated, in a supercell of 78 atoms whose images lie 10.8 Å apart. There, at one mean-value k-point, away from Γ, VASP relaxed eleven defect structures with PBEsol, and then, with r²SCAN, the best at each charge that the defect held. A relaxation stops, often at its first step in the second functional, once it is predicted to gain under 4 meV more in the first or 8 meV in the second, and that gain is counted. One that runs out of steps may have up to 50 meV left. The size correction (after Kumagai and Oba) uses a static permittivity of 11.7 to 18.6 by axis.", "Only the nearest neighbours are listed, so longer bonds may be left out.", "Spin–orbit coupling is left out, though it is strong in the 5d shell of W, so any level or spin that involves that shell is less sure."], "caution": "Some of these results are doubtful; see the notes after them.", "structure": {"cell": {"a": 11.07, "b": 15.297, "c": 3.587}, "sites": [["Pt", "2a", 0, 0, 0], ["Pt", "4g", 0.1441, 0.2778, 0], ["Ta", "4h", 0.2006, 0.8749, 0.5], ["Se", "4g", 0.0308, 0.8418, 0], ["Se", "4g", 0.2216, 0.9996, 0], ["Se", "4h", 0.0667, 0.3747, 0.5], ["Se", "4h", 0.2347, 0.7085, 0.5]], "relaxed_in": "r²SCAN", "starting_structure": "a calculated one from the Materials Project"}, "values": {"host_band_gap_eV": 1.19, "stable_charges": [1, 0], "further_charges_may_be_stable": true, "transition_levels": [{"charges": "+1/0", "above_valence_band_eV": 0.88, "below_conduction_band_eV": 0.31}]}, "ground_state": {"method": "r²SCAN", "program": "our DFT code", "energy_above_hull_meV_per_atom": 0, "magnetic_order": "none"}, "notes_on_the_results": {"notes": ["VASP then ran DD-RSH-CAM on four of the defect's structures and on the perfect cell, with the atoms held. Those are the states that were stable in r²SCAN or might become so, with any other spin that lay lowest in PBEsol but that neither of the two could hold, and the hybrid hasn't tested any other charge. The valence-band top is the perfect cell's highest level, moved by DD-RSH-CAM's own step from its k-point to the true top, and the gap of 1.2 eV is DD-RSH-CAM's by our DFT code. These values leave out spin–orbit coupling, which narrows the ground state's gap by 0.05 eV. The step from the perfect cell's highest filled level to the valence-band top is 0.14 eV, by two DD-RSH-CAM runs in our DFT code on r²SCAN's structures: the perfect supercell at its one k-point, and the crystal's own cell on a k-mesh. Having only one k-point shifts that level, usually downwards through the exact exchange, and counting the step from it cancels that error. DD-RSH-CAM's share of exact exchange falls from 100% at short range to 9% at long range, which is the inverse of the crystal's electronic permittivity, and is half way between at 0.4 Å. Where a band edge is made of d levels whose shell isn't full, DD-RSH-CAM's gap can be far too wide: by 1 to 3 eV in the monoxides from MnO to NiO (Liu et al., 2020, J. Phys.: Condens. Matter 32, 015502). In our tests it is 0.7 eV too wide in TiO₂, whose shell is empty, and in LiCoO₂, whose cobalt has no moment, it is 6.5 eV where HSE06 gives 4.2.", "As the Fermi level rises through the gap, the defect's charge goes from +1 to 0. (+1/0) lies 0.88 eV above the valence-band top and 0.31 eV below the conduction-band bottom. No negative state was found to be stable in the gap (but no starting structure put a second electron into the first one's distortion).", "Counting from the valence-band top, the study from r²SCAN's energies, in HSE06's gap of 1.2 eV, has (+1/0) at 1.03 eV. That puts (+1/0) 0.14 eV below HSE06's conduction-band bottom. That study's energy at a charge of 0 isn't plain r²SCAN's, whose self-interaction tends to spread a carrier. The trapped electron's energy is taken from its orbital, as calculated in the same structure without that carrier. Not all of that study's levels are settled.", "At a charge of +1, it has 6 Se at 2.53 to 2.60 Å and 2 Pt at 2.89 Å, where Ta had 6 Se at 2.57 to 2.65 Å and 2 Pt at 2.90 Å. At a charge of 0, with one unpaired electron and 75% of the atoms' spin on one W, it has 6 Se at 2.54 to 2.59 Å and 2 Pt at 2.91 Å, where Ta had 6 Se at 2.57 to 2.65 Å and 2 Pt at 2.90 Å.", "Where W has a partly filled d or f shell, its levels are less sure, since its structures and spins come from semilocal functionals, and a hybrid too can misplace such a shell. At a charge of −1 the extra electrons spread widely from each of the search's usual starting structures that settled in PBEsol, whose conduction band lies too low. So four distorted starting structures were relaxed again at a k-point where that band lies 0.39 eV higher. None gave a settled structure with those electrons localised in the gap. A DX centre isn't ruled out.", "The remaining notes are on the crystal's structure and ground state.", "At its size, the gap in r²SCAN is typically 20 to 40% too narrow, by our tests, and can be under half the real one."]}, "run_times": {"this_property": ["Our DFT code, r²SCAN DFPT permittivity and Born charges with their ground state (26 atoms, 40 k-points, further k-points of its own for the field's response): 10 s on one H100 GPU.", "Our DFT code, RPA@r²SCAN dielectric matrix at one q-point with its ground state (26 atoms, 3 k-points, 2,534 empty bands, 100 eV screening cutoff): 3.3 min on 16 vCPUs (AMD EPYC).", "Our DFT code, DD-RSH-CAM single point, 2 runs (26 atoms, 24 k-points): 3.5 to 5.7 min each on 32 vCPUs (AMD EPYC).", "Our DFT code, DD-RSH-CAM's screened stand-in single point with band energies (26 atoms, 24 k-points, bands at 2 k-points): 6.4 min on 32 vCPUs (AMD EPYC).", "Our DFT code, r²SCAN single point (26 atoms, 20 k-points): 24 s on 4 vCPUs (AMD EPYC).", "Our DFT code, HSE06 single point with band energies (26 atoms, 24 k-points, bands at 2 k-points): 5.2 min on 32 vCPUs (AMD EPYC).", "Our DFT code, HSE06 single point (26 atoms, 24 k-points): 4.2 min on 32 vCPUs (AMD EPYC).", "Our DFT code, r²SCAN single point with band energies (26 atoms, 32 k-points, bands at 4 k-points): 42 s on 4 vCPUs (AMD EPYC).", "Our DFT code, r²SCAN DFPT Γ-point phonons, permittivity and Born charges with their ground state (26 atoms, 40 k-points, further k-points of its own for the field's response): 15 s on one H100 GPU.", "pydefect, finite-size charge corrections, 18 runs: 2 to 4 s each on 4 vCPUs, summing to 47 s.", "Our DFT code, DD-RSH-CAM single point of the perfect supercell for the step to the valence-band top (78 atoms, 1 k-point): 5.9 min on 16 vCPUs (Intel Xeon).", "Our DFT code, DD-RSH-CAM single point with band edges for the step to the valence-band top (26 atoms, 42 k-points): 9.2 min on 16 vCPUs (Intel Xeon).", "Its runs, timed or not, include those on the perfect crystal, and the semilocal search for the defect's structures."]}}